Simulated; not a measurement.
{"material": "amorphous La₄₉Hf₂₆Ba₂₅ oxynitride with 13% N", "nominal_atomic_percent": {"Ba": 10.36, "Hf": 10.77, "La": 20.31, "N": 7.61, "O": 50.95}, "how_its_cells_were_made": "The learned potential PET-MAD-S 1.6 cooled 6 melts of about 99 atoms (starting temperature 4400 to 4500 K) at 96 to 99 K/ps, with its pressure corrected to DFT's, to 45% of their starting temperature, and then to 300 K in a few ps. VASP, in r²SCAN+rVV10 without spin, then relaxed each glass's atoms and volume at 0 K. Springs kept the hot anions from pairing. So fast a quench leaves more disorder than a real glass has, and the composition may really crystallise or unmix.", "cell": "Number 1 of 6. One cell's values scatter about the glass's.", "atoms_in_the_cell": {"Ba": 10, "Hf": 11, "La": 20, "N": 8, "O": 50}, "structure": {"method": "A learned potential's quench, last relaxed in r²SCAN+rVV10 by our DFT code.", "cubic_cell_side_angstrom": 12.081, "positions_angstrom": {"Ba": [[10.68, 1.55, 10.71], [0.82, 9.91, 4.09], [4.92, 3.1, 2.18], [8.73, 4.09, 1.91], [8.77, 6.05, 11.18], [3.08, 3.91, 7.96], [11.13, 7.79, 7.28], [8.89, 10.35, 10.1], [11.76, 1.55, 3.66], [1.15, 5.28, 4.97]], "Hf": [[7.48, 6.77, 4.41], [11.85, 4.85, 0.86], [7.75, 8.96, 6.49], [7.4, 2.36, 8.72], [11.8, 7.74, 11.61], [11.36, 10.72, 0.98], [0.57, 10.49, 9.92], [4.72, 10.2, 11.88], [3.98, 0.41, 9.34], [9.05, 10.47, 4.12], [2.65, 4.59, 11.9]], "La": [[0.78, 1.27, 7.63], [9.53, 0.17, 7.17], [5.8, 6.73, 1.7], [9.78, 3.57, 6.08], [5.82, 3.93, 5.67], [5.34, 10.32, 3.3], [5.63, 4.39, 10.51], [2.18, 1.06, 0.61], [2.98, 1.21, 4.89], [10.6, 7.46, 3.02], [7.43, 0.04, 0.84], [4.22, 7.25, 5.32], [11.62, 4.61, 9.16], [5.77, 0.19, 6.62], [2.44, 7.79, 1.38], [7.77, 5.83, 7.95], [2.78, 10.32, 7.17], [7.75, 1.33, 4.15], [2.28, 7.34, 9.37], [5.62, 8.63, 9.07]], "N": [[1.12, 6.1, 11.93], [4.83, 10.96, 8.46], [8.89, 8.36, 4.97], [7.86, 2.08, 6.75], [7.66, 10.9, 6.08], [10.02, 12.05, 4.88], [7.56, 11.24, 3.0], [5.33, 1.85, 4.79]], "O": [[1.09, 5.77, 7.96], [3.45, 5.28, 10.18], [1.11, 2.69, 5.7], [4.18, 10.99, 5.26], [4.11, 8.61, 10.68], [10.73, 2.29, 7.79], [1.36, 11.72, 5.86], [6.66, 5.02, 0.42], [10.07, 5.37, 7.55], [4.54, 8.88, 1.35], [6.46, 7.39, 6.41], [11.64, 5.04, 2.81], [5.58, 1.75, 9.39], [6.55, 10.12, 11.22], [1.07, 2.9, 9.35], [11.15, 11.4, 8.89], [6.02, 8.12, 3.79], [3.76, 8.1, 7.6], [8.44, 0.81, 9.42], [8.27, 6.59, 2.62], [2.77, 1.67, 2.68], [3.87, 2.98, 11.87], [1.16, 3.36, 0.6], [9.51, 2.84, 3.92], [5.2, 11.51, 1.32], [3.68, 5.63, 1.2], [10.38, 9.87, 2.69], [5.89, 5.49, 3.73], [0.57, 11.72, 2.14], [7.27, 2.02, 1.92], [3.41, 1.26, 7.5], [6.54, 6.55, 9.8], [7.98, 5.16, 5.57], [10.6, 6.61, 0.74], [10.95, 9.59, 11.28], [10.46, 3.98, 11.83], [1.01, 9.17, 8.35], [9.79, 11.86, 0.45], [11.95, 7.54, 4.84], [0.26, 8.71, 1.46], [1.38, 8.84, 11.0], [8.49, 8.5, 8.25], [3.63, 11.79, 11.23], [2.77, 7.99, 3.67], [0.43, 11.78, 11.55], [1.98, 11.67, 9.07], [11.05, 6.91, 9.97], [6.01, 4.16, 8.02], [8.16, 3.95, 9.66], [3.69, 5.08, 5.69]]}}, "density": {"method": "The volume that VASP's r²SCAN+rVV10 gave after the learned potential's quench.", "known_error": "It was 4% from the measured density (root mean square) in 45 oxide glasses and dense films.", "g_per_cm3": 6.62}, "thermal_conductivity": {"method": "Calculated by the harmonic theory of Allen and Feldman, in r²SCAN+rVV10 without spin, by our plane-wave PAW DFT code. That relaxed the cell's atoms again at its volume, to 0.003 eV/Å, and found its force constants by perturbation theory, at 500 eV and Γ. They were interpolated to 4×4×4 wavevectors, with the long-ranged forces of the Born charges. A mode's diffusivity sums its couplings to the others by the heat flux, and we gave that sum's delta function a Gaussian's standard deviation of 0.78 meV, which is four spacings of the lower half of the modes. The modes have Bose–Einstein statistics, and the structure is frozen at every temperature. Anharmonicity, the long free paths of sound waves, any electrons' heat and a film's interfaces are left out.", "known_error": "It usually reads low, and it failed its check on films. For about 55 bulk oxide glasses at room temperature, it gave a median 0.8 of the measured value, and 0.65 to 1.1 for eight in ten. About a quarter of those were measured as diffusivities, which we multiplied by our own heat capacities. For 19 oxide and nitride films the median was 0.8 too, but that range was 0.5 to 1.6, and it predicted the changes between one laboratory's films no better than assuming none. In–Zn and In–Ga–Zn oxides read 0.45 to 0.75, and no oxide of Hf or Zr could be checked. Other temperatures are nearly unchecked, and the cold values can be much lower still, as Si₃N₄'s was at 100 K.", "cautions": ["Some of these results are doubtful; see the notes after them."], "at_300_k_w_per_m_k": 0.644, "along_x_y_and_z_at_300_k_w_per_m_k": [0.658, 0.615, 0.658], "by_temperature_w_per_m_k": {"100 K": 0.392, "150 K": 0.498, "200 K": 0.568, "250 K": 0.613, "300 K": 0.644, "400 K": 0.679, "500 K": 0.698, "600 K": 0.708}, "notes_on_the_results": {"cautions": ["In this cell, some interpolated modes away from Γ are imaginary, and are left out."]}}, "dielectric_response": {"method": "Perturbation theory in r²SCAN+rVV10 by our DFT code, on a shifted 2×2×2 mesh, with the ions' part from the harmonic modes at Γ. One soft mode can dominate that part in a cell.", "known_error": "These weren't themselves checked against measurements. In 356 oxide cells both constants were a median 2% above those of a method in VASP, whose static constant erred by about 25% against measured oxides. That one was 1.6 to 1.8 times too high for five of nine films with much La or Zr, and only 0.4 to 0.6 of the four highest measured constants, those of Nb₂O₅, SrTa₂O₆, LaLuO₃ and a bismuth borate.", "electronic_dielectric_constant": 4.31, "static_dielectric_constant": 21.4, "mean_born_charges_e": {"Ba": 2.77, "Hf": 4.16, "La": 3.94, "N": -2.95, "O": -2.57}}, "run_times": ["r²SCAN+rVV10 relaxation, perturbation theory with a field and Allen–Feldman sums in our DFT code (99 atoms): 937 s on 16 vCPUs (AMD EPYC)."]}